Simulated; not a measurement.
{"series": "Guests as interstitials at the coincidence interface of Al3Sc(111) with Ti-terminated TiN(111)", "what_changes": "the guest", "about": "These values are gathered from the members' own records, and the series may have further members that aren't given here. A pair of members is compared in the methods that have both. The methods disagree on it if two put it in opposite orders, each by more than any stated margin, and it's otherwise too close to tell if one is within that margin. Signs are counted likewise. A percentage is null where the mean size is within the margin. Agreement between methods doesn't show that they're right.", "quantities": [{"quantity": "segregation energy, in eV: the guest's lowest form at the interface less its lowest in the bulk, so negative where it's bound", "methods_and_checks": ["r²SCAN relaxations, from a learned potential's search, with the other methods as single points on those structures, scaled to their own lattices. They're at 0 K, with one guest in a small periodic cell. A guest is kept to its named sort of site, in the bulk too, though it may prefer another. In our tests on 6 cases at interfaces, twice the area moved the lowest segregation energy by 0.04 eV on average (8% of the mean size, and at most 0.11 eV), and the change in the work of separation by 0.07 eV on average (8% of the mean size, and at most 0.18 eV). Harder searches on other potentials found a form over 0.05 eV lower, in the bulk or at the interface, in none of 20 random cases, and on the faces in 4 of 20. None of those tests had a compound wire or SiO2. An added guest in a conducting compound has many forms. Too few measurements could be compared to pass or fail our segregation energies at interfaces. Against the only one, a loosely measured enthalpy at Al's interface with Al₂O₃, r²SCAN bound the guest too weakly, by 57% of the measured size."], "members": [{"member": "H as an interstitial", "r²SCAN": -1.42, "PBEsol": -1.31, "RPBE": -1.29}, {"member": "B as an interstitial", "r²SCAN": -0.46, "PBEsol": -0.5, "RPBE": -0.41}, {"member": "C as an interstitial", "r²SCAN": -0.68, "PBEsol": -0.71, "RPBE": -0.62}, {"member": "N as an interstitial", "r²SCAN": -1.05, "PBEsol": -1.04, "RPBE": -0.91}, {"member": "O as an interstitial", "note": "In PBEsol, at the interface, there's no value. Another form or spin state lies over 0.05 eV below r²SCAN's lowest there, in that method.", "r²SCAN": -0.51, "RPBE": -0.37}, {"member": "F as an interstitial", "r²SCAN": -0.73, "PBEsol": -0.56, "RPBE": -0.44}], "agreement": {"margin": 0.05, "all methods": {"on_each_member's_sign": {"agree": 6, "disagree": 0}, "on_each_pair's_order": {"agree": 12, "disagree": 0, "too_close_to_tell": 3}}, "RPBE against r²SCAN": {"on_each_member's_sign": {"agree": 6, "disagree": 0}, "on_each_pair's_order": {"agree": 12, "disagree": 0, "too_close_to_tell": 3}, "mean_difference": 0.135, "mean_absolute_difference_as_percent_of_the_mean_size": 16.7, "mean_absolute_difference_in_changes_between_members_as_percent_of_their_mean_size": 22.4}, "PBEsol against r²SCAN": {"on_each_member's_sign": {"agree": 5, "disagree": 0}, "on_each_pair's_order": {"agree": 9, "disagree": 0, "too_close_to_tell": 1}, "mean_difference": 0.044, "mean_absolute_difference_as_percent_of_the_mean_size": 8.3, "mean_absolute_difference_in_changes_between_members_as_percent_of_their_mean_size": 24.5}}}, {"quantity": "change in the ideal work of separation, in eV for each guest, when the interface is parted into two free faces, with the guest on the face of the wire", "methods_and_checks": ["r²SCAN relaxations, from a learned potential's search, with the other methods as single points on those structures, scaled to their own lattices. They're at 0 K, with one guest in a small periodic cell. A guest is kept to its named sort of site, in the bulk too, though it may prefer another. In our tests on 6 cases at interfaces, twice the area moved the lowest segregation energy by 0.04 eV on average (8% of the mean size, and at most 0.11 eV), and the change in the work of separation by 0.07 eV on average (8% of the mean size, and at most 0.18 eV). Harder searches on other potentials found a form over 0.05 eV lower, in the bulk or at the interface, in none of 20 random cases, and on the faces in 4 of 20. None of those tests had a compound wire or SiO2. An added guest in a conducting compound has many forms. This sort missed its lab check, of the sign of a guest's effect on adhesion. With the guest in the lowest form that counted on either face, r²SCAN (in some cases r²SCAN+rVV10) had the right sign in 12 of 13 cases where it lowers a measured adhesion, and in 6 of 11 where it raises one (3 of 11 before we found values on oxides' faces unsound, and stopped counting them). With the guest kept on the wire's face those were 9 of 13 and 9 of 11. Most of the measurements are loose, and a bare face can be far more reactive than a real one."], "members": [{"member": "H as an interstitial", "note": "In r²SCAN, PBEsol and RPBE, on the faces, the cell without the guest is magnetic, and the guest can change its moments. The clean Al3Sc parts more easily within itself, so this isn't where the joint would break, and its own atoms may also gain by staying on the other face.", "r²SCAN": 0.18, "PBEsol": 0.2, "RPBE": 0.15}, {"member": "B as an interstitial", "note": "In r²SCAN, PBEsol and RPBE, on the faces, the cell without the guest is magnetic, and the guest can change its moments. The clean Al3Sc parts more easily within itself, so this isn't where the joint would break, and its own atoms may also gain by staying on the other face.", "r²SCAN": -0.57, "PBEsol": -0.27, "RPBE": -0.35}, {"member": "C as an interstitial", "note": "In r²SCAN, PBEsol and RPBE, on the faces, the cell without the guest is magnetic, and the guest can change its moments. The clean Al3Sc parts more easily within itself, so this isn't where the joint would break, and its own atoms may also gain by staying on the other face.", "r²SCAN": 0.02, "PBEsol": 0.09, "RPBE": 0.06}, {"member": "N as an interstitial", "note": "In r²SCAN, PBEsol and RPBE, on the faces, the cell without the guest is magnetic, and the guest can change its moments. The clean Al3Sc parts more easily within itself, so this isn't where the joint would break, and its own atoms may also gain by staying on the other face.", "r²SCAN": 0.34, "PBEsol": 0.55, "RPBE": 0.18}, {"member": "O as an interstitial", "note": "In PBEsol, at the interface, there's no value. Another form or spin state lies over 0.05 eV below r²SCAN's lowest there, in that method. In r²SCAN, PBEsol and RPBE, on the faces, the cell without the guest is magnetic, and the guest can change its moments. The clean Al3Sc parts more easily within itself, so this isn't where the joint would break, and its own atoms may also gain by staying on the other face.", "r²SCAN": -1.16, "RPBE": -1.21}, {"member": "F as an interstitial", "note": "In r²SCAN, PBEsol and RPBE, on the faces, the cell without the guest is magnetic, and the guest can change its moments. The clean Al3Sc parts more easily within itself, so this isn't where the joint would break, and its own atoms may also gain by staying on the other face.", "r²SCAN": -1.83, "PBEsol": -1.92, "RPBE": -2.05}], "agreement": {"margin": 0.05, "all methods": {"on_each_member's_sign": {"agree": 5, "disagree": 0, "too_close_to_tell": 1}, "on_each_pair's_order": {"agree": 14, "disagree": 0, "too_close_to_tell": 1}}, "RPBE against r²SCAN": {"on_each_member's_sign": {"agree": 5, "disagree": 0, "too_close_to_tell": 1}, "on_each_pair's_order": {"agree": 14, "disagree": 0, "too_close_to_tell": 1}, "mean_difference": -0.0333, "mean_absolute_difference_as_percent_of_the_mean_size": 17.6, "mean_absolute_difference_in_changes_between_members_as_percent_of_their_mean_size": 18.2}, "PBEsol against r²SCAN": {"on_each_member's_sign": {"agree": 4, "disagree": 0, "too_close_to_tell": 1}, "on_each_pair's_order": {"agree": 10, "disagree": 0}, "mean_difference": 0.102, "mean_absolute_difference_as_percent_of_the_mean_size": 23.5, "mean_absolute_difference_in_changes_between_members_as_percent_of_their_mean_size": 19.1}}}, {"quantity": "change in the ideal work of separation, in eV for each guest, when the interface is parted into two free faces, with the guest on the face of the other material", "methods_and_checks": ["r²SCAN relaxations, from a learned potential's search, with the other methods as single points on those structures, scaled to their own lattices. They're at 0 K, with one guest in a small periodic cell. A guest is kept to its named sort of site, in the bulk too, though it may prefer another. In our tests on 6 cases at interfaces, twice the area moved the lowest segregation energy by 0.04 eV on average (8% of the mean size, and at most 0.11 eV), and the change in the work of separation by 0.07 eV on average (8% of the mean size, and at most 0.18 eV). Harder searches on other potentials found a form over 0.05 eV lower, in the bulk or at the interface, in none of 20 random cases, and on the faces in 4 of 20. None of those tests had a compound wire or SiO2. An added guest in a conducting compound has many forms. This sort missed its lab check, of the sign of a guest's effect on adhesion. With the guest in the lowest form that counted on either face, r²SCAN (in some cases r²SCAN+rVV10) had the right sign in 12 of 13 cases where it lowers a measured adhesion, and in 6 of 11 where it raises one (3 of 11 before we found values on oxides' faces unsound, and stopped counting them). With the guest kept on the wire's face those were 9 of 13 and 9 of 11. Most of the measurements are loose, and a bare face can be far more reactive than a real one."], "members": [{"member": "H as an interstitial", "note": "In r²SCAN, PBEsol and RPBE, on the faces, the cell without the guest is magnetic, and the guest can change its moments. The clean Al3Sc parts more easily within itself, so this isn't where the joint would break, and its own atoms may also gain by staying on the other face.", "r²SCAN": -0.61, "PBEsol": -0.64, "RPBE": -0.66}, {"member": "B as an interstitial", "note": "In r²SCAN, PBEsol and RPBE, on the faces, the cell without the guest is magnetic, and the guest can change its moments. The clean Al3Sc parts more easily within itself, so this isn't where the joint would break, and its own atoms may also gain by staying on the other face.", "r²SCAN": -0.42, "PBEsol": -0.31, "RPBE": -0.35}, {"member": "C as an interstitial", "note": "In r²SCAN, PBEsol and RPBE, on the faces, the cell without the guest is magnetic, and the guest can change its moments. The clean Al3Sc parts more easily within itself, so this isn't where the joint would break, and its own atoms may also gain by staying on the other face.", "r²SCAN": -0.2, "PBEsol": -0.12, "RPBE": -0.33}, {"member": "N as an interstitial", "note": "In r²SCAN, PBEsol and RPBE, on the faces, the cell without the guest is magnetic, and the guest can change its moments. The clean Al3Sc parts more easily within itself, so this isn't where the joint would break, and its own atoms may also gain by staying on the other face.", "r²SCAN": -0.84, "PBEsol": -0.79, "RPBE": -1.07}, {"member": "O as an interstitial", "note": "In PBEsol, at the interface, there's no value. Another form or spin state lies over 0.05 eV below r²SCAN's lowest there, in that method. In r²SCAN, PBEsol and RPBE, on the faces, the cell without the guest is magnetic, and the guest can change its moments. The clean Al3Sc parts more easily within itself, so this isn't where the joint would break, and its own atoms may also gain by staying on the other face.", "r²SCAN": -1.95, "RPBE": -2.04}, {"member": "F as an interstitial", "note": "In r²SCAN, PBEsol and RPBE, on the faces, the cell without the guest is magnetic, and the guest can change its moments. The clean Al3Sc parts more easily within itself, so this isn't where the joint would break, and its own atoms may also gain by staying on the other face.", "r²SCAN": -2.65, "PBEsol": -2.79, "RPBE": -2.79}], "agreement": {"margin": 0.05, "all methods": {"on_each_member's_sign": {"agree": 6, "disagree": 0}, "on_each_pair's_order": {"agree": 14, "disagree": 0, "too_close_to_tell": 1}}, "RPBE against r²SCAN": {"on_each_member's_sign": {"agree": 6, "disagree": 0}, "on_each_pair's_order": {"agree": 14, "disagree": 0, "too_close_to_tell": 1}, "mean_difference": -0.095, "mean_absolute_difference_as_percent_of_the_mean_size": 10.6, "mean_absolute_difference_in_changes_between_members_as_percent_of_their_mean_size": 10.6}, "PBEsol against r²SCAN": {"on_each_member's_sign": {"agree": 5, "disagree": 0}, "on_each_pair's_order": {"agree": 10, "disagree": 0}, "mean_difference": 0.014, "mean_absolute_difference_as_percent_of_the_mean_size": 8.7, "mean_absolute_difference_in_changes_between_members_as_percent_of_their_mean_size": 11.5}}}]}